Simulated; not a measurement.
{"formula": "NaSmMgCl6", "space_group": "P-31c", "property": "effective masses", "method": {"name": "r²SCAN+rVV10 without spin–orbit coupling or phonons, as the bare bands' conductivity masses, averaged over each edge's carriers at 300 K", "program": "Our DFT code and BoltzTraP2 26.3.1", "known_error": "We have no test with 4f electrons in the core, and in our tests against HSE06 with spin–orbit coupling, r²SCAN's mean masses were 8% off for the electrons of 12 semiconductors and 13% off for the holes of nine, which were mostly too light."}, "notes": ["A carrier's mass is the harmonic mean over directions.", "The distance to the next band is the least at one k-point, among the states within 0.1 eV of the edge.", "Real 4f levels, which are left out, can lie within the gap, and then take the place of a band edge.", "Coordinates of k are in the reciprocal axes of the conventional cell.", "The remaining notes are on the crystal's structure and ground state.", "Sm is calculated as trivalent, with its 4f electrons held in the core, so their moment and levels are left out. Its PAW file is pslibrary's, regenerated with an added f projector that was set by agreement with VASP.", "Sm's empty 4f level may really lie below the conduction band, and narrow the gap.", "The gap in r²SCAN+rVV10 is usually too narrow, unless a real 4f level lies inside it."], "values": {"electron_mass_mₑ": 2.3, "electron_masses_by_direction_mₑ": {"in the ab plane": 1.6, "along c": 13}, "electron_density_of_states_mass_mₑ": 6.1, "effective_density_of_conduction_states_at_300_K_per_cm3": 3.7e+20, "conduction_bottom_at": "near k = (0.67, −0.33, 0.25)", "distance_to_the_next_conduction_band_eV": 0.0, "hole_mass_mₑ": 2.6, "hole_masses_by_direction_mₑ": {"in the ab plane": 11, "along c": 1.0}, "hole_density_of_states_mass_mₑ": 4.7, "effective_density_of_valence_states_at_300_K_per_cm3": 2.6e+20, "valence_top_at": "Γ", "distance_to_the_next_valence_band_eV": 0.02}, "structure": {"cell": {"a": 6.662, "c": 11.982}, "sites": [["Na", "2b", 0, 0, 0], ["Sm", "2c", "1/3", "2/3", 0.25], ["Mg", "2d", "2/3", "1/3", 0.25], ["Cl", "12i", 0.0225, 0.3625, 0.6294]], "relaxed_in": "r²SCAN+rVV10", "starting_structure": "a calculated one from the Alexandria database"}, "ground_state": {"method": "r²SCAN+rVV10", "program": "our DFT code", "energy_above_hull_meV_per_atom": 37, "magnetic_order_without_4f_moments": "none"}, "notes_on_the_results": {"notes": ["Two bands meet at the conduction bottom, to within 5 meV."]}, "run_times": {"this_property": ["Our DFT code, r²SCAN+rVV10 single point with band energies, 5 runs (18 atoms, 32 k-points): from 7 s (bands at 123 k-points) to 45 s (bands at 320 k-points) on 16 vCPUs, summing to 93 s.", "Our DFT code, r²SCAN+rVV10 single point with band energies (18 atoms, 32 k-points, bands at 1 k-point): 15 s on 4 vCPUs (Intel Xeon).", "BoltzTraP2, band interpolation and Boltzmann transport (18 atoms, 16 bands, 261 irreducible k-points): 8 s on 4 vCPUs (Intel Xeon).", "Together these used 26 vCPU-minutes."]}}